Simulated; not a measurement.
{"formula": "Sc4RhCu2Al", "space_group": "R-3m", "property": "electric field gradients and quadrupole couplings", "method": {"name": "r²SCAN", "program": "dft", "known_error": "In our tests on 74 crystals, 83 quadrupole couplings of various elements lay typically 10% from the measured ones, and within 25% four times in five, though small ones can be far off."}, "notes": ["The gradients are for atoms at rest. Vzz is the tensor's principal value of largest size. A coupling is the size of eQVzz/h, for the isotope's tabulated quadrupole moment Q (Stone, IAEA, INDC(NDS)-0833, 2021). A site's number counts its element's sites in the structure's order."], "caution": "Some of these results are doubtful; see the notes after them.", "structure": {"cell": {"a": 4.622, "c": 22.749}, "sites": [["Sc", "6c", 0, 0, 0.1186], ["Sc", "6c", 0, 0, 0.3706], ["Rh", "3a", 0, 0, 0], ["Cu", "6c", 0, 0, 0.2412], ["Al", "3b", 0, 0, 0.5]], "relaxed_in": "r²SCAN", "starting_structure": "a calculated one from the Alexandria database"}, "values": {"sites": {"Sc1": {"Vzz_1e21_V_per_m2": -0.72, "asymmetry": 0.0, "isotope": "45Sc", "quadrupole_coupling_size_MHz": 3.85, "highest_NQR_line_MHz": 0.825}, "Sc2": {"Vzz_1e21_V_per_m2": 0.28, "asymmetry": 0.0, "isotope": "45Sc", "quadrupole_coupling_size_MHz": 1.5, "highest_NQR_line_MHz": 0.322}, "Rh": {"Vzz_1e21_V_per_m2": 1.07, "asymmetry": 0.0}, "Cu": {"Vzz_1e21_V_per_m2": 0.26, "asymmetry": 0.0, "Vzz_axis": "along c (towards a neighbouring Sc)", "isotope": "63Cu", "quadrupole_coupling_size_MHz": 1.37, "highest_NQR_line_MHz": 0.687}, "Al": {"Vzz_1e21_V_per_m2": -0.83, "asymmetry": 0.0, "isotope": "27Al", "quadrupole_coupling_size_MHz": 2.96, "highest_NQR_line_MHz": 0.887}}}, "ground_state": {"method": "r²SCAN", "program": "dft", "energy_above_hull_meV_per_atom": 8, "magnetic_order": "none"}, "notes_on_the_results": {"notes": ["By Löwdin's projections, Cu's d orbitals hold 9.69 electrons, and dxy + dx²−y² − (dxz + dyz)/2 − dz² is 0.00, with z along the axis of Vzz. These counts move charge from anions to cations, so they compare only between sites with like neighbours, and to about 0.03 electron. A positive imbalance makes Vzz more positive, but uneven p orbitals, which aren't counted, often outweigh it.", "At Sc1, Sc2, Rh and Al, a coarser mesh of k-points may change the gradient by up to a quarter, or by 0.04 × 10²¹ V/m² where it is small."]}, "run_times": {"this_property": ["r²SCAN single point with electric field gradients (8 atoms, 2,916 k-points): 18 s on 16 vCPUs (AMD EPYC).", "r²SCAN single point with electric field gradients (8 atoms, 1,372 k-points): 24 s on 4 vCPUs (AMD EPYC).", "r²SCAN single point (8 atoms, 784 k-points): 24 s on 4 vCPUs (AMD EPYC).", "Together these used 8.0 vCPU-minutes."]}}